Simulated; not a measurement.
{"material": "Fm-3m TiN(100) on P6₃/mmc V₂AlC(0001)", "family": "joints between two conductors", "design": {"substrate": "V2AlC", "film": "TiN", "fit": 1}, "method": "One abrupt interface between two stoichiometric slabs in vacuum, at 0 K, with the film strained to the substrate. Indices are on the axes of each space group's standard setting. Each crystal was relaxed beforehand in r²SCAN+rVV10 in VASP. The learned potential PET-MAD ranked its faces and endings, and with D3 chose the arrangement, and but for magnetic metals and some other magnets set the film's thinning and inner displacements and each slab's far face, which DFT holds as they are. r²SCAN+rVV10 in our DFT code (PAW, 480 eV, dipole correction) relaxed up to 6 Å on each side of the interface, and the same atoms of each slab alone, for up to three pairs of endings. The values are those of the pair with the highest work of separation less the cost of its two cuts, which is the potential's less what the bare slabs gain in DFT.", "check_against_measurements": {"summary": "The works were compared with published values for 30 pairs. The 6 pairs of solid elements, whose values rest on estimated surface energies, were 0.27 J/m² off (root mean square), but the 24 of a metal on a carbide, nitride or boride, mostly measured as liquid drops and then raised by 28% (the median by which the solid metals' calculated surface energies exceed their liquids' measured surface tensions), were 1.3 J/m² too high on average, and their differences hardly beat predicting none (1.15 against 1.26 J/m²). The work functions of 41 faces, nearly all of elements, were 0.31 eV off, and 0.11 eV too low on average. Works between other compounds, and the distance, are unchecked. About a fifth of the library was added after this comparison: most of its magnets, ordered alloys and semimetals, every crystal of over 24 atoms, and those with Pr, Nd or a noble gas.", "properties": {"work of separation": {"bar": "missed, with an error in a change of 1.18 J/m², against a bar of 0.45 and 1.44 for predicting no change", "least_change_taken_as_resolved": "1.45 J/m²"}, "contact potential": {"bar": "missed, with an error in a change of 0.41 eV, against a bar of 0.30 and 0.82 for predicting no change", "least_change_taken_as_resolved": "0.45 eV"}}}, "warnings": ["Nothing tests how far the two crystals would react in time, or whether this interface could be grown. Other faces, endings or oxygen contents can give very different values."], "substrate": {"formula": "V2AlC", "space_group": "P6_3/mmc", "lattice_lengths_A": [2.88, 2.88, 13.097], "face": "(0001)", "cells_in_the_ending": 1, "outer_planes_before_relaxing": "V, C at 1.1 Å, V at 2.3 Å", "on_the_relaxed_bare_face": "each element's outermost atom lies at a depth of 0.0 Å for V, 1.0 Å for C and 4.4 Å for Al", "bare_work_function_eV": 4.9}, "film": {"formula": "TiN", "space_group": "Fm-3m", "lattice_lengths_A": [4.233, 4.233, 4.233], "face": "(100)", "cells_in_the_ending": 1, "outer_planes_before_relaxing": "TiN, TiN at 2.1 Å", "on_the_relaxed_bare_face": "each element's outermost atom lies at a depth of 0.0 Å for N and 0.2 Å for Ti", "note": "The lattice lengths are the unstrained crystal's, and the bare levels the strained film's.", "bare_work_function_eV": 2.83}, "fit": "5 cells of TiN(100) on 6 of V₂AlC(0001), with [011] along [11-20], in 43.1 Å² and 108 atoms; the film is strained by +0.0% and −3.8% in the plane and +0.8% along its normal", "values": {"work_of_separation_J_per_m2": 3.08, "shortest_distance_across_A": 2.08, "contact_potential_eV": -2.07}, "standard_errors": {}, "definitions": {"work_of_separation_J_per_m2": "The energy to part the interface into two relaxed slabs, with the film still strained.", "shortest_distance_across_A": "The shortest distance between an atom of the substrate and one of the film.", "contact_potential_eV": "The film's work function less the substrate's, on the bare faces that join."}, "search": ["the learned potential PET-MAD, with D3's dispersion, relaxed 32 placings of 2 pairs of endings, and has a work of separation of 3.70 J/m² for this one", "V₂AlC ends, before relaxing and in one cell of its face, in V, C at 1.1 Å, V at 2.3 Å", "TiN ends, before relaxing and in one cell of its face, in TiN, TiN at 2.1 Å"], "other_endings": [], "bonding": "shortest distance across 2.08 Å (N–V, the film's atom first); contacts within 1.17 times their covalent radii and 0.7 Å of both atoms' shortest: N–V 23.2 per nm² at 2.08–2.32 Å, Ti–V 13.9 per nm² at 2.47–2.69 Å", "structure": {"cell_A": [[2.88, 0.0, 0.0], [0.0, 14.964, 0.0], [0.0, 0.0, 38.4]], "symbols": "Al V C V Al V C V Al V C V Al V C V Al V C V Al V C V Al V C V Al V C V Al V C V Al V C V Al V C V Al V C V Ti N Ti N Ti N Ti N Ti N Ti N Ti N Ti N Ti N Ti N Ti N Ti N Ti N Ti N Ti N Ti N Ti N Ti N Ti N Ti N Ti N Ti N Ti N Ti N Ti N Ti N Ti N Ti N Ti N Ti N", "substrate_atoms": 48, "positions_from_the_learned_potential_A": [[0.0, 1.67, 7.26], [1.44, 0.83, 9.46], [0.0, 0.0, 10.59], [0.0, 1.67, 11.72], [1.44, 0.83, 13.87], [0.0, 1.63, 15.91], [2.88, 0.05, 17.13], [1.44, 1.05, 18.17], [1.44, 4.16, 7.26], [0.0, 3.33, 9.46], [1.44, 2.5, 10.59], [1.44, 4.16, 11.72], [0.0, 3.33, 13.87], [1.44, 4.15, 15.89], [1.44, 2.53, 16.94], [0.0, 3.32, 18.12], [0.0, 6.65, 7.26], [1.44, 5.82, 9.46], [0.0, 4.99, 10.59], [0.0, 6.65, 11.72], [1.44, 5.82, 13.87], [0.0, 6.68, 16.01], [0.0, 4.96, 16.95], [1.44, 5.59, 18.18], [1.44, 9.15, 7.26], [0.0, 8.31, 9.46], [1.44, 7.49, 10.59], [1.44, 9.15, 11.72], [0.0, 8.31, 13.87], [1.44, 9.15, 16.15], [1.44, 7.4, 17.19], [0.0, 8.13, 18.38], [0.0, 11.64, 7.26], [1.44, 10.81, 9.46], [0.0, 9.98, 10.59], [0.0, 11.64, 11.72], [1.44, 10.81, 13.87], [0.0, 11.64, 16.17], [0.0, 9.93, 17.31], [1.44, 10.79, 18.43], [1.44, 14.14, 7.26], [0.0, 13.3, 9.46], [1.44, 12.47, 10.59], [1.44, 14.13, 11.72], [2.88, 13.3, 13.87], [1.44, 14.12, 16.08], [1.44, 12.49, 17.29], [0.0, 13.45, 18.37], [2.88, 10.8, 30.94], [1.44, 12.3, 31.14], [1.44, 12.3, 28.92], [2.88, 10.8, 28.94], [2.88, 10.8, 26.83], [1.44, 12.3, 26.79], [1.44, 12.29, 24.69], [2.88, 10.8, 24.68], [2.88, 10.8, 22.54], [1.44, 12.3, 22.6], [1.44, 12.32, 20.57], [0.0, 10.8, 20.25], [2.88, 7.81, 30.94], [1.44, 9.3, 31.14], [1.44, 9.3, 28.92], [2.88, 7.81, 28.94], [2.88, 7.81, 26.83], [1.44, 9.3, 26.79], [1.44, 9.31, 24.69], [2.88, 7.8, 24.7], [2.88, 7.8, 22.58], [1.44, 9.3, 22.61], [1.44, 9.29, 20.57], [0.0, 7.84, 20.44], [2.88, 4.81, 30.94], [1.44, 6.31, 31.14], [1.44, 6.31, 28.92], [2.88, 4.81, 28.94], [2.88, 4.82, 26.83], [1.44, 6.31, 26.79], [1.44, 6.3, 24.67], [2.88, 4.81, 24.67], [2.88, 4.79, 22.59], [1.44, 6.29, 22.56], [1.44, 6.38, 20.51], [0.0, 4.83, 19.75], [2.88, 1.82, 30.94], [1.44, 3.32, 31.14], [1.44, 3.32, 28.92], [2.88, 1.82, 28.94], [2.88, 1.82, 26.83], [1.44, 3.32, 26.79], [1.44, 3.32, 24.63], [2.88, 1.83, 24.68], [2.88, 1.84, 22.61], [1.44, 3.32, 22.48], [1.44, 3.3, 20.37], [0.0, 1.78, 19.61], [2.88, 13.79, 30.94], [1.44, 0.33, 31.14], [1.44, 0.32, 28.92], [2.88, 13.79, 28.94], [2.88, 13.79, 26.83], [1.44, 0.33, 26.79], [1.44, 0.33, 24.67], [2.88, 13.8, 24.7], [2.88, 13.81, 22.58], [1.44, 0.34, 22.57], [1.44, 0.26, 20.52], [0.0, 13.77, 20.44]], "relaxed_positions_A": [[0.0, 1.67, 7.26], [1.44, 0.83, 9.46], [0.0, 0.0, 10.59], [0.0, 1.67, 11.72], [1.44, 0.83, 13.87], [0.0, 1.65, 15.93], [2.88, 0.05, 17.16], [1.44, 1.06, 18.19], [1.44, 4.16, 7.26], [0.0, 3.33, 9.46], [1.44, 2.5, 10.59], [1.44, 4.16, 11.72], [0.0, 3.33, 13.87], [1.44, 4.16, 15.9], [1.44, 2.54, 16.97], [0.0, 3.32, 18.14], [0.0, 6.65, 7.26], [1.44, 5.82, 9.46], [0.0, 4.99, 10.59], [0.0, 6.65, 11.72], [1.44, 5.82, 13.87], [0.0, 6.66, 16.01], [0.0, 4.97, 16.98], [1.44, 5.59, 18.2], [1.44, 9.15, 7.26], [0.0, 8.31, 9.46], [1.44, 7.49, 10.59], [1.44, 9.15, 11.72], [0.0, 8.31, 13.87], [1.44, 9.14, 16.14], [1.44, 7.41, 17.19], [0.0, 8.14, 18.37], [0.0, 11.64, 7.26], [1.44, 10.81, 9.46], [0.0, 9.98, 10.59], [0.0, 11.64, 11.72], [1.44, 10.81, 13.87], [0.0, 11.65, 16.16], [0.0, 9.92, 17.3], [1.44, 10.79, 18.39], [1.44, 14.14, 7.26], [0.0, 13.3, 9.46], [1.44, 12.47, 10.59], [1.44, 14.13, 11.72], [2.88, 13.3, 13.87], [1.44, 14.14, 16.07], [1.44, 12.51, 17.27], [0.0, 13.44, 18.36], [2.88, 10.81, 30.95], [1.44, 12.3, 31.15], [1.44, 12.3, 28.93], [2.88, 10.81, 28.95], [2.88, 10.81, 26.84], [1.44, 12.3, 26.81], [1.44, 12.31, 24.69], [2.88, 10.81, 24.72], [2.88, 10.8, 22.61], [1.44, 12.31, 22.62], [1.44, 12.3, 20.61], [-0.0, 10.81, 20.21], [2.88, 7.81, 30.95], [1.44, 9.31, 31.15], [1.44, 9.31, 28.93], [2.88, 7.81, 28.95], [2.88, 7.82, 26.84], [1.44, 9.31, 26.81], [1.44, 9.3, 24.7], [2.88, 7.81, 24.72], [2.88, 7.81, 22.59], [1.44, 9.31, 22.62], [1.44, 9.31, 20.59], [-0.0, 7.87, 20.44], [2.88, 4.82, 30.95], [1.44, 6.32, 31.15], [1.44, 6.32, 28.93], [2.88, 4.82, 28.95], [2.88, 4.82, 26.84], [1.44, 6.32, 26.81], [1.44, 6.32, 24.67], [2.88, 4.82, 24.68], [2.88, 4.8, 22.59], [1.44, 6.3, 22.57], [1.44, 6.41, 20.54], [-0.0, 4.85, 19.85], [2.88, 1.83, 30.95], [1.44, 3.33, 31.15], [1.44, 3.32, 28.93], [2.88, 1.83, 28.95], [2.88, 1.83, 26.84], [1.44, 3.33, 26.81], [1.44, 3.33, 24.64], [2.88, 1.83, 24.69], [2.88, 1.85, 22.61], [1.44, 3.32, 22.48], [1.44, 3.33, 20.39], [-0.0, 1.77, 19.65], [2.88, 13.8, 30.95], [1.44, 0.33, 31.15], [1.44, 0.33, 28.93], [2.88, 13.8, 28.95], [2.88, 13.8, 26.84], [1.44, 0.33, 26.81], [1.44, 0.33, 24.67], [2.88, 13.8, 24.72], [2.88, 13.81, 22.6], [1.44, 0.35, 22.57], [1.44, 0.22, 20.52], [-0.0, 13.74, 20.43]], "largest_force_eV_per_A": 0.012}, "run_times": ["structure search with the learned potential PET-MAD and D3 (108 atoms): 122 s on 16 vCPUs (AMD EPYC).", "r²SCAN+rVV10 relaxation of a slab in our DFT code, 3 runs (48 to 108 atoms): 32 to 300 s each on 16 vCPUs (AMD EPYC).", "r²SCAN+rVV10 single point of a slab in our DFT code, 3 runs (48 to 108 atoms): 14 to 155 s each on 16 vCPUs (AMD EPYC, Intel Xeon)."]}